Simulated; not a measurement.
{"formula": "C5H10ClNO", "space_group": "P2_12_12_1", "property": "relaxed structure and formation energy", "method": {"name": "r²SCAN+rVV10", "program": "dft", "known_error": "On molecular and organic crystals with hydrogen in our tests, none with a Hubbard U, it put 14 formation energies 0.1 eV per atom below their measured enthalpies, and made volumes 5% too small, on average. Its competing phases and elements may have used any of our builds. Put on one zero, their energies agreed within 0.13 meV per atom in nine of ten, but about one magnetic run in fifty ended in another state."}, "notes": ["The hull is built from a list of measured and predicted phases of these elements, in the same method. Most of those were relaxed by a learned potential and then loosely by DFT, which in a few left the potential's cell as it was.", "The formation energy leaves out zero-point energy, which matters with so much hydrogen.", "The cohesive energy is relative to free atoms, and not to free molecules.", "An organic compound can lie far above the hull and still keep, since its bonds change only over high barriers.", "The groups are judged by their atoms' distances, and leave out bonds to metals.", "A label such as C1 counts that element's sites, in the structure's order.", "The formation energy is relative to graphite, H₂ molecules, O₂ molecules, N₂ molecules and Cl₂ molecules.", "Our list of phases has no other structure of this formula, so none was compared.", "In a crystal of molecules, the gap in r²SCAN+rVV10 was typically 35 to 45% narrower than by G₀W₀ in our tests."], "values": {"formation_energy_eV_per_atom": -0.344, "energy_above_hull_meV_per_atom": 140, "cohesive_energy_eV_per_atom": 4.28, "band_gap_eV": 4.85, "gap_is_direct": false, "least_direct_gap_eV": 4.93, "density_g_per_cm3": 1.38, "volume_Å3_per_atom": 9.08, "magnetic_order": "none", "covalent_groups_of_non_metals_per_formula_unit": {"C5H10NO": 1}, "dimensions_of_bonding": 0, "is_polar": false, "nearest_neighbours_Å": {"H–O": 1.05, "C–H": 1.09, "C–O": 1.29, "C–N": 1.3, "H–Cl": 1.78}, "neighbours": {"C1": "3 H at 1.09 Å and 1 N at 1.45 Å", "C2 and C5": "2 H at 1.09 Å (107 to 108° apart) and 2 C at 1.49 to 1.54 Å (C–C–C 103 to 105°)", "C3": "2 H at 1.09 Å (110° apart), 1 N at 1.46 Å and 1 C at 1.53 Å (N–C–C 103°)", "C4": "1 O at 1.29 Å, 1 N at 1.30 Å (O–C–N 122°) and 1 C at 1.49 Å", "H1": "1 O at 1.05 Å, facing 1 Cl at 1.78 Å (O–H···Cl 180°)", "H2, H3, H4, H5, H6, H7, H8, H9 and H10": "1 C at 1.09 Å", "O": "1 H at 1.05 Å and 1 C at 1.29 Å", "N": "3 C (1 at 1.30, 1 at 1.45 and 1 at 1.46 Å)", "Cl": "1 H at 1.78 Å"}, "lowest_mixture_of_other_formulas": [{"formula": "NH4Cl", "space_group": "P-43m", "share_of_atoms": 0.333, "formation_energy_eV_per_atom": -0.706, "structure_is_from": "the Materials Project"}, {"formula": "CH4", "space_group": "I-43m", "share_of_atoms": 0.278, "formation_energy_eV_per_atom": -0.258, "structure_is_from": "the Materials Project"}, {"formula": "C", "share_of_atoms": 0.222}, {"formula": "H2O", "space_group": "R-3", "share_of_atoms": 0.167, "formation_energy_eV_per_atom": -1.067, "structure_is_from": "the Materials Project"}], "energy_above_that_mixture_meV_per_atom": 140}, "measured": ["Measured at 200 K: a = 6.139 Å, b = 8.954 Å and c = 12.598 Å (Herler et al., Acta Crystallographica E, 2007; COD 2215373). The relaxed volume is 5.6% smaller. In the measured cell, the relaxed fractional coordinates put every atom but H within 0.09 Å of its measured place, and every H within 0.34 Å. A measured place of H is often rough, above all where it was found with X-rays, which hardly see H and put it too near the atom that it is bonded to.", "Measured: volume 9.62 Å³/atom (200 K, diffraction)."], "structure": {"cell": {"a": 6.072, "b": 8.881, "c": 12.12}, "sites": [["C", "4a", 0.0186, 0.0773, 0.0262], ["C", "4a", 0.0053, 0.0826, 0.6828], ["C", "4a", 0.1411, 0.9461, 0.6458], ["C", "4a", 0.1513, 0.8423, 0.1088], ["C", "4a", 0.167, 0.2154, 0.6797], ["H", "4a", -0.0008, 0.6523, 0.0957], ["H", "4a", 0.0344, 0.6722, 0.4229], ["H", "4a", 0.0698, 0.5664, 0.7365], ["H", "4a", 0.0537, 0.8735, 0.5879], ["H", "4a", 0.1049, 0.1209, 0.9538], ["H", "4a", 0.1226, 0.5111, 0.4999], ["H", "4a", 0.1275, 0.6028, 0.8759], ["H", "4a", 0.0986, 0.3186, 0.6452], ["H", "4a", 0.2054, 0.8792, 0.7144], ["H", "4a", 0.2378, 0.2424, 0.7603], ["O", "4a", 0.0112, 0.2652, 0.4297], ["N", "4a", 0.1711, 0.9858, 0.0887], ["Cl", "4a", 0.017, 0.461, 0.1386]], "relaxed_in": "r²SCAN+rVV10", "before_relaxation": {"source": "a measured one from the Crystallography Open Database", "space_group": "P2_12_12_1", "cell": {"a": 6.139, "b": 8.954, "c": 12.598}, "sites": [["C", "4a", 0.0142, 0.0759, 0.0312], ["C", "4a", 0.0168, 0.0788, 0.6863], ["C", "4a", 0.1445, 0.9457, 0.6454], ["C", "4a", 0.1503, 0.8449, 0.1117], ["C", "4a", 0.1698, 0.2117, 0.6791], ["H", "4a", 0.006, 0.657, 0.096], ["H", "4a", 0.018, 0.658, 0.429], ["H", "4a", 0.021, 0.559, 0.748], ["H", "4a", 0.068, 0.887, 0.5962], ["H", "4a", 0.086, 0.117, 0.972], ["H", "4a", 0.106, 0.52, 0.489], ["H", "4a", 0.111, 0.591, 0.859], ["H", "4a", 0.112, 0.303, 0.647], ["H", "4a", 0.201, 0.88, 0.702], ["H", "4a", 0.224, 0.243, 0.745], ["O", "4a", 0.011, 0.2677, 0.4258], ["N", "4a", 0.1676, 0.9865, 0.0923], ["Cl", "4a", 0.0158, 0.464, 0.1359]]}}, "notes_on_the_results": {"notes": ["DFT reaches this structure both by itself and after a learned potential has taken the relaxation's first steps. No distortion of lower symmetry was looked for, except any that an order of spins or orbitals brings, so the crystal may be unstable against one.", "Its volume ends 6% smaller than in the measured structure from which it began. The calculation leaves out thermal and zero-point expansion.", "The strongest bonds, judged by their lengths, form separate C₅H₁₀ON groups and single Cl atoms, and the shortest contact between those is H–Cl at 1.78 Å. Between atoms other than H it is O–Cl at 2.83 Å.", "The relaxed crystal is itself among the listed phases, and the Materials Project or the COD lists a sample in its space group.", "No moments survive from a start with parallel spins.", "The band gap is indirect, from the zone-boundary point k = (0, 0.5, 0.5) to a point near k = (0.4, 0, 0). The least direct gap lies at a point near k = (0.4, 0, 0). Here k is in the reciprocal axes of the conventional cell."]}, "run_times": {"relaxation_and_ground_state": ["The learned potential PET-MAD, first guess at the structure, which DFT may not use (72 atoms): 34 s on 4 vCPUs (AMD EPYC).", "r²SCAN+rVV10 single point, 2 runs (72 atoms, spin-polarised): 26 s (12 k-points) and 37 s (18 k-points) on 16 vCPUs (Intel Xeon).", "r²SCAN+rVV10 relaxation, 3 runs (72 atoms): from 23 s (12 k-points, 11 steps) to 1.7 min (12 k-points, 15 steps) on 16 vCPUs, summing to 2.6 min.", "r²SCAN+rVV10 single point with band energies, 3 runs (72 atoms, 16 k-points): from 15 s (bands at 19 k-points) to 45 s (bands at 55 k-points) on 16 vCPUs, summing to 80 s.", "Together these used 82 vCPU-minutes."]}}